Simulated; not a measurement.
{"material": "TiH₂ on AlGaN₂(000-1)", "family": "contacts to nitride semiconductors", "design": {"semiconductor": "AlGaN2", "face": "(000-1)", "contact": "TiH2"}, "name": "TiH₂ on AlGaN₂(000-1)", "semiconductor": "AlGaN2", "semiconductor_face": "(000-1)", "contact": "TiH2", "contact_structure": "relaxed from COD 2310984", "contact_space_group": "I4/mmm", "spin": "none, so any magnetic order is left out", "terminating_element": null, "segregated_element": null, "method": "Periodic cells of alternating semiconductor and contact, each with two interfaces and its own orientation of the contact, which takes the strain. The learned potential PET-MAD chose each cell's endings and arrangement. Our DFT code then relaxed all but the semiconductor's middle in r²SCAN (PAW, 480 eV). A barrier joins r²SCAN's Fermi level to the bulk's HSE06 band edges through the electrostatic potential in that middle, with spin–orbit coupling in the valence edge. It is the named face's, and the interface energy is the mean of that face's and the opposite one's. The interface energy is against the bulk semiconductor and the strained contact, whose strain energy is the learned potential's, at the chemical potentials given, which are in the middle of any range that is left free, and against the pure element for any added atoms. That with no reservoir has each cell at the potentials that favour it least, of those that the two crystals allow with the difference between the two mixed elements held as given. A relaxation has settled once its forces are under 0.12 eV/Å and the next step promises under 0.03 eV, or once they are under 0.35 eV/Å and two steps have gained under 0.03 eV.", "check_against_measurements": {"summary": "This method failed its comparison with measurements on such contacts. Against published electron barriers of 13 contacts on GaN and AlN, it was 1.16 eV off (root mean square), though studies of n-type and p-type layers differ by more than that among themselves. Within one study, the difference between two contacts was 1.00 eV off, which is worse than the 0.42 eV of predicting none. AlGaN₂, BN, most compounds and interface energies are unchecked. That comparison came before the search was made to favour stoichiometric faces, and a rerun of most of its cases was still worse than predicting none. The calculated gaps of GaN and AlN are 3.15 and 5.61 eV, against a measured 3.43 (Liu et al., MRS Proceedings) and 6.02 (Physical Review B 82, 075208, 2010). So these values are this method's, and aren't known to be a real contact's.", "properties": {}}, "notes": ["across this face the ordered alloy is a stack of pure planes, and each face is tried with only three of its four endings, so which parent compound's layer the contact meets, and a surplus of up to a plane, needn't be a preference", "on this polar face the barrier is rough, as the potential's slope in the semiconductor's middle is followed in a straight line to the face", "every interface is clean and at 0 K; the search lets the outer 3 to 4 Å of each crystal mix, which for a reactive metal can take up most or all of the contact, as that may be only 11 Å thick", "the search is short and can miss the lowest arrangement, and the barriers have no image lowering or band bending", "the k-mesh is shifted to leave out the zone's centre, so states at a band's very edge aren't sampled; a negative barrier means that the Fermi level lies in the band, and its size is rough", "VASP supplied the band edges' small steps from the k-mesh to the true extrema, and the spin–orbit shift", "the two mixed elements' chemical potentials differ as the energies of formation of AlN and GaN do, or as nearly as the contact allows", "in choosing the cells, any more or less N than a stoichiometric face has was priced at whichever end of the semiconductor's range of chemical potentials favours it least", "AlGaN₂ is an ordered crystal, which stands for the alloy with equal parts", "the search could add or remove outer atoms, so the element that meets the contact needn't be the one that usually ends this face"], "caution": "Some of these results are doubtful; see the notes after them.", "electron_barrier_eV": 2.27, "hole_barrier_eV": 1.91, "hse06_band_gap_eV": 4.18, "interface_energy_J_per_m2": -0.78, "interface_energy_with_no_reservoir_J_per_m2": 0.21, "values_are": "means over the cells", "cells_without_a_result": 0, "barrier_standard_error_eV": 0.19, "barrier_standard_error_is": "from the 0.27 eV by which such a contact's cells usually scatter", "chemical_potentials_against_the_elements_eV": {"Al": -2.6, "Ga": -0.65, "N": -0.65, "Ti": -0.82, "H": -0.41}, "cells": [{"contact_face": "(101)", "contact_strains_percent": [3.7, -1.6], "area_angstrom2": 25.7, "formula": "H33Al12Ga12N27Ti18", "electron_barrier_eV": 2.36, "hole_barrier_eV": 1.83, "interface_energy_J_per_m2": -0.79, "rough_electron_barrier_at_the_opposite_face_eV": 1.61, "k_mesh": [6, 6, 1], "largest_force_eV_per_angstrom": 0.102, "relaxation_settled": true, "thickest_mixed_layer_angstrom": 0.0, "contact_atoms": 51, "contact_atoms_over_3.6_angstrom_from_the_semiconductors": 33, "structure_from_the_learned_potential": {"lattice_angstrom": [[4.718, 2.724, 0.0], [-4.718, 2.724, 0.0], [-3.126, 0.026, 36.141]], "species": ["H", "H", "H", "Ti", "Ti", "Ti", "H", "H", "H", "H", "H", "H", "Ti", "Ti", "Ti", "N", "N", "N", "Ga", "Ga", "Ga", "N", "N", "N", "Al", "Al", "Al", "N", "N", "N", "Ga", "Ga", "Ga", "N", "N", "N", "Al", "Al", "Al", "N", "N", "N", "Ga", "Ga", "Ga", "N", "N", "N", "Al", "Al", "Al", "N", "N", "N", "Ga", "Ga", "Ga", "N", "N", "N", "Al", "Al", "Al", "N", "N", "N", "H", "H", "H", "Ti", "Ti", "Ti", "H", "H", "H", "H", "H", "H", "Ti", "Ti", "Ti", "H", "H", "H", "H", "H", "H", "Ti", "Ti", "Ti", "H", "H", "H", "H", "H", "H", "Ti", "Ti", "Ti", "H", "H", "H"], "cartesian_positions_angstrom": [[1.571, 0.906, -14.014], [-0.002, 3.63, -14.014], [-1.575, 0.906, -14.014], [-3.148, 1.816, -13.394], [3.143, 1.816, -13.394], [-0.002, 1.816, -13.394], [-0.001, -0.001, -12.722], [-1.574, 2.723, -12.722], [1.572, 2.723, -12.722], [1.572, 4.538, -11.586], [3.145, 1.814, -11.586], [-0.0, 1.814, -11.586], [-1.568, 2.724, -10.748], [0.004, 5.448, -10.748], [1.577, 2.724, -10.749], [-3.144, 3.629, -9.889], [3.147, 3.629, -9.889], [0.002, 3.629, -9.889], [3.147, 3.631, -7.913], [0.002, 3.631, -7.913], [1.574, 0.907, -7.913], [1.574, 2.723, -7.282], [0.001, -0.001, -7.282], [-1.572, 2.723, -7.282], [-1.572, 2.723, -5.372], [0.002, -0.001, -5.372], [1.574, 2.724, -5.372], [-3.145, 3.632, -4.822], [-1.571, 0.906, -4.822], [-0.0, 3.63, -4.822], [-3.145, 3.632, -2.846], [-1.573, 0.908, -2.846], [0.0, 3.632, -2.846], [-1.573, 2.724, -2.178], [0.0, 0.0, -2.178], [1.573, 2.724, -2.178], [-1.573, 2.724, -0.286], [0.0, 0.0, -0.286], [1.573, 2.724, -0.286], [-3.145, 3.632, 0.286], [-1.573, 0.908, 0.286], [0.0, 3.632, 0.286], [-3.145, 3.632, 2.252], [-1.573, 0.908, 2.252], [0.0, 3.632, 2.252], [-1.573, 2.724, 2.919], [0.0, 0.0, 2.919], [1.573, 2.724, 2.919], [-1.571, 2.724, 4.81], [0.001, 0.001, 4.81], [1.573, 2.724, 4.81], [-3.145, 3.632, 5.39], [-1.573, 0.907, 5.389], [-0.0, 3.632, 5.39], [-1.572, 0.908, 7.348], [1.573, 0.909, 7.348], [0.0, 3.633, 7.348], [0.0, 0.001, 8.016], [-1.573, 2.724, 8.016], [1.572, 2.725, 8.016], [-1.571, 2.725, 9.904], [1.575, 2.725, 9.904], [0.002, 0.001, 9.904], [-1.572, 0.909, 10.465], [0.002, 3.632, 10.465], [1.574, 0.908, 10.465], [-1.57, 2.723, 12.126], [1.575, 2.723, 12.126], [-4.716, 2.723, 12.126], [0.004, 3.632, 12.51], [-1.569, 0.908, 12.51], [1.576, 0.908, 12.51], [3.149, 1.815, 13.2], [0.004, 1.815, 13.2], [-3.142, 1.815, 13.2], [-1.568, 0.912, 14.52], [0.004, 3.636, 14.52], [1.577, 0.912, 14.52], [0.005, 1.822, 15.128], [-3.141, 1.822, 15.128], [3.15, 1.822, 15.128], [-1.566, 2.729, 15.75], [0.006, 0.005, 15.75], [1.579, 2.729, 15.75], [3.153, 1.825, 17.042], [0.008, 1.825, 17.042], [-3.138, 1.825, 17.042], [0.008, 0.012, 17.663], [1.58, 2.736, 17.663], [-1.565, 2.736, 17.663], [0.01, 3.643, 18.292], [1.582, 0.919, 18.292], [-1.563, 0.919, 18.292], [0.012, 0.016, 19.577], [1.585, 2.74, 19.577], [-1.56, 2.74, 19.577], [1.585, 0.927, 20.204], [-1.56, 0.927, 20.204], [0.013, 3.651, 20.204], [-3.131, 1.834, 20.82], [3.16, 1.834, 20.82], [0.014, 1.834, 20.82]]}, "structure_relaxed_in_r2scan": {"lattice_angstrom": [[4.718, 2.724, 0.0], [-4.718, 2.724, 0.0], [-3.123, 0.023, 36.013]], "species": ["H", "H", "H", "Ti", "Ti", "Ti", "H", "H", "H", "H", "H", "H", "Ti", "Ti", "Ti", "N", "N", "N", "Ga", "Ga", "Ga", "N", "N", "N", "Al", "Al", "Al", "N", "N", "N", "Ga", "Ga", "Ga", "N", "N", "N", "Al", "Al", "Al", "N", "N", "N", "Ga", "Ga", "Ga", "N", "N", "N", "Al", "Al", "Al", "N", "N", "N", "Ga", "Ga", "Ga", "N", "N", "N", "Al", "Al", "Al", "N", "N", "N", "H", "H", "H", "Ti", "Ti", "Ti", "H", "H", "H", "H", "H", "H", "Ti", "Ti", "Ti", "H", "H", "H", "H", "H", "H", "Ti", "Ti", "Ti", "H", "H", "H", "H", "H", "H", "Ti", "Ti", "Ti", "H", "H", "H"], "cartesian_positions_angstrom": [[1.572, 0.909, -13.969], [-0.001, 3.633, -13.969], [-1.574, 0.909, -13.969], [-3.146, 1.817, -13.346], [3.145, 1.817, -13.346], [-0.0, 1.817, -13.346], [-0.0, 0.001, -12.737], [-1.573, 2.725, -12.737], [1.572, 2.725, -12.737], [1.573, 4.539, -11.548], [3.146, 1.815, -11.548], [0.0, 1.815, -11.548], [-1.572, 2.724, -10.788], [0.0, 5.448, -10.788], [1.573, 2.724, -10.788], [-3.145, 3.631, -9.882], [3.146, 3.631, -9.882], [0.0, 3.631, -9.882], [3.145, 3.632, -7.937], [0.0, 3.632, -7.937], [1.573, 0.908, -7.937], [1.573, 2.724, -7.275], [-0.0, -0.0, -7.275], [-1.573, 2.724, -7.275], [-1.573, 2.724, -5.381], [0.0, -0.0, -5.381], [1.573, 2.724, -5.381], [-3.145, 3.632, -4.807], [-1.573, 0.908, -4.807], [-0.0, 3.632, -4.807], [-3.145, 3.632, -2.846], [-1.573, 0.908, -2.846], [0.0, 3.632, -2.846], [-1.573, 2.724, -2.178], [0.0, 0.0, -2.178], [1.573, 2.724, -2.178], [-1.573, 2.724, -0.286], [0.0, 0.0, -0.286], [1.573, 2.724, -0.286], [-3.145, 3.632, 0.286], [-1.573, 0.908, 0.286], [0.0, 3.632, 0.286], [-3.145, 3.632, 2.252], [-1.573, 0.908, 2.252], [0.0, 3.632, 2.252], [-1.573, 2.724, 2.919], [0.0, 0.0, 2.919], [1.573, 2.724, 2.919], [-1.572, 2.723, 4.819], [0.001, -0.001, 4.819], [1.574, 2.723, 4.819], [-3.145, 3.631, 5.386], [-1.572, 0.907, 5.386], [0.001, 3.631, 5.386], [-1.571, 0.906, 7.357], [1.574, 0.906, 7.357], [0.001, 3.63, 7.357], [0.002, -0.002, 8.012], [-1.571, 2.722, 8.012], [1.574, 2.722, 8.012], [-1.571, 2.72, 9.916], [1.574, 2.72, 9.916], [0.002, -0.004, 9.916], [-1.571, 0.904, 10.465], [0.002, 3.628, 10.465], [1.575, 0.904, 10.465], [-1.571, 2.718, 12.128], [1.575, 2.718, 12.128], [-4.716, 2.718, 12.128], [0.002, 3.627, 12.505], [-1.571, 0.903, 12.505], [1.575, 0.903, 12.505], [3.148, 1.811, 13.158], [0.003, 1.811, 13.158], [-3.143, 1.811, 13.158], [-1.568, 0.911, 14.517], [0.005, 3.635, 14.517], [1.578, 0.911, 14.517], [0.005, 1.82, 15.12], [-3.14, 1.82, 15.12], [3.15, 1.82, 15.12], [-1.567, 2.728, 15.737], [0.006, 0.004, 15.737], [1.579, 2.728, 15.737], [3.157, 1.828, 17.025], [0.012, 1.828, 17.025], [-3.134, 1.828, 17.025], [0.012, 0.013, 17.644], [1.585, 2.737, 17.644], [-1.56, 2.737, 17.644], [0.013, 3.646, 18.254], [1.586, 0.922, 18.254], [-1.56, 0.922, 18.254], [0.018, 0.021, 19.538], [1.591, 2.745, 19.538], [-1.555, 2.745, 19.538], [1.592, 0.931, 20.154], [-1.554, 0.931, 20.154], [0.019, 3.655, 20.154], [-3.126, 1.838, 20.751], [3.164, 1.838, 20.751], [0.019, 1.838, 20.751]]}}, {"contact_face": "(101)", "contact_strains_percent": [3.7, -1.6], "area_angstrom2": 25.7, "formula": "H33Al12Ga12N27Ti18", "electron_barrier_eV": 2.19, "hole_barrier_eV": 2.0, "interface_energy_J_per_m2": -0.77, "rough_electron_barrier_at_the_opposite_face_eV": 1.7, "k_mesh": [6, 6, 1], "largest_force_eV_per_angstrom": 0.095, "relaxation_settled": true, "thickest_mixed_layer_angstrom": 0.0, "contact_atoms": 51, "contact_atoms_over_3.6_angstrom_from_the_semiconductors": 33, "structure_from_the_learned_potential": {"lattice_angstrom": [[4.718, 2.724, 0.0], [-4.718, 2.724, 0.0], [-0.007, -0.02, 36.166]], "species": ["H", "H", "H", "Ti", "Ti", "Ti", "H", "H", "H", "H", "H", "H", "Ti", "Ti", "Ti", "N", "N", "N", "Ga", "Ga", "Ga", "N", "N", "N", "Al", "Al", "Al", "N", "N", "N", "Ga", "Ga", "Ga", "N", "N", "N", "Al", "Al", "Al", "N", "N", "N", "Ga", "Ga", "Ga", "N", "N", "N", "Al", "Al", "Al", "N", "N", "N", "Ga", "Ga", "Ga", "N", "N", "N", "Al", "Al", "Al", "N", "N", "N", "H", "H", "H", "Ti", "Ti", "Ti", "H", "H", "H", "H", "H", "H", "Ti", "Ti", "Ti", "H", "H", "H", "H", "H", "H", "Ti", "Ti", "Ti", "H", "H", "H", "H", "H", "H", "Ti", "Ti", "Ti", "H", "H", "H"], "cartesian_positions_angstrom": [[-1.566, 0.916, -14.016], [0.007, 3.64, -14.016], [-3.138, 3.64, -14.016], [-1.568, 2.733, -13.395], [1.578, 2.733, -13.395], [-4.713, 2.733, -13.395], [-3.14, 1.823, -12.722], [0.005, 1.823, -12.722], [-1.567, 4.547, -12.722], [-4.716, 2.722, -11.587], [-1.57, 2.722, -11.587], [1.575, 2.722, -11.587], [1.578, 4.536, -10.747], [0.005, 1.812, -10.747], [-1.568, 4.536, -10.747], [-3.144, 3.627, -9.89], [3.147, 3.627, -9.89], [0.002, 3.627, -9.89], [0.002, 3.631, -7.912], [-1.571, 0.907, -7.912], [1.574, 0.907, -7.912], [-1.572, 2.723, -7.282], [1.574, 2.723, -7.282], [0.001, -0.001, -7.282], [-1.572, 2.723, -5.373], [0.002, -0.001, -5.373], [1.574, 2.724, -5.373], [-3.145, 3.631, -4.819], [-1.572, 0.906, -4.819], [-0.0, 3.631, -4.819], [-3.145, 3.632, -2.846], [-1.573, 0.908, -2.846], [0.0, 3.632, -2.846], [-1.573, 2.724, -2.178], [0.0, 0.0, -2.178], [1.573, 2.724, -2.178], [-1.573, 2.724, -0.286], [0.0, 0.0, -0.286], [1.573, 2.724, -0.286], [-3.145, 3.632, 0.286], [-1.573, 0.908, 0.286], [0.0, 3.632, 0.286], [-3.145, 3.632, 2.252], [-1.573, 0.908, 2.252], [0.0, 3.632, 2.252], [-1.573, 2.724, 2.919], [0.0, 0.0, 2.919], [1.573, 2.724, 2.919], [-1.571, 2.724, 4.808], [0.001, 0.001, 4.808], [1.574, 2.724, 4.808], [-3.145, 3.632, 5.39], [-1.573, 0.907, 5.39], [0.0, 3.632, 5.39], [-1.572, 0.909, 7.346], [1.573, 0.909, 7.346], [0.0, 3.633, 7.346], [-0.0, 0.001, 8.017], [-1.573, 2.725, 8.017], [1.572, 2.725, 8.017], [-1.571, 2.725, 9.898], [1.575, 2.725, 9.898], [0.002, 0.001, 9.898], [-1.572, 0.908, 10.482], [0.001, 3.632, 10.482], [1.574, 0.908, 10.482], [1.575, 4.539, 12.155], [0.003, 1.815, 12.155], [-1.57, 4.539, 12.155], [3.148, 3.632, 12.532], [0.003, 3.632, 12.532], [-3.143, 3.632, 12.532], [0.002, 5.447, 13.225], [-1.57, 2.723, 13.225], [1.575, 2.723, 13.225], [1.571, 0.907, 14.541], [3.144, 3.631, 14.541], [-0.002, 3.631, 14.541], [1.57, 2.725, 15.148], [-1.575, 2.725, 15.148], [4.715, 2.725, 15.148], [-0.002, 1.815, 15.771], [3.143, 1.815, 15.771], [1.57, 4.539, 15.771], [-1.574, 2.72, 17.063], [1.571, 2.72, 17.063], [4.717, 2.72, 17.063], [3.143, 1.813, 17.686], [1.57, 4.537, 17.686], [-0.003, 1.813, 17.686], [-0.002, 3.627, 18.313], [3.144, 3.627, 18.313], [1.571, 0.903, 18.313], [3.145, 1.808, 19.599], [1.572, 4.532, 19.599], [-0.001, 1.808, 19.599], [3.144, 3.625, 20.228], [1.571, 0.901, 20.228], [-0.002, 3.625, 20.228], [4.717, 2.715, 20.842], [-1.574, 2.715, 20.842], [1.571, 2.715, 20.842]]}, "structure_relaxed_in_r2scan": {"lattice_angstrom": [[4.718, 2.724, 0.0], [-4.718, 2.724, 0.0], [-0.004, -0.012, 36.062]], "species": ["H", "H", "H", "Ti", "Ti", "Ti", "H", "H", "H", "H", "H", "H", "Ti", "Ti", "Ti", "N", "N", "N", "Ga", "Ga", "Ga", "N", "N", "N", "Al", "Al", "Al", "N", "N", "N", "Ga", "Ga", "Ga", "N", "N", "N", "Al", "Al", "Al", "N", "N", "N", "Ga", "Ga", "Ga", "N", "N", "N", "Al", "Al", "Al", "N", "N", "N", "Ga", "Ga", "Ga", "N", "N", "N", "Al", "Al", "Al", "N", "N", "N", "H", "H", "H", "Ti", "Ti", "Ti", "H", "H", "H", "H", "H", "H", "Ti", "Ti", "Ti", "H", "H", "H", "H", "H", "H", "Ti", "Ti", "Ti", "H", "H", "H", "H", "H", "H", "Ti", "Ti", "Ti", "H", "H", "H"], "cartesian_positions_angstrom": [[-1.571, 0.906, -13.976], [0.002, 3.63, -13.976], [-3.144, 3.63, -13.976], [-1.571, 2.722, -13.353], [1.574, 2.722, -13.353], [-4.717, 2.722, -13.353], [-3.144, 1.814, -12.746], [0.001, 1.814, -12.746], [-1.571, 4.538, -12.746], [-4.717, 2.725, -11.554], [-1.571, 2.725, -11.554], [1.574, 2.725, -11.554], [1.574, 4.54, -10.794], [0.001, 1.816, -10.794], [-1.571, 4.54, -10.794], [-3.144, 3.633, -9.885], [3.147, 3.633, -9.885], [0.001, 3.633, -9.885], [0.001, 3.632, -7.936], [-1.572, 0.908, -7.936], [1.573, 0.908, -7.936], [-1.572, 2.724, -7.274], [1.573, 2.724, -7.274], [0.001, 0.0, -7.274], [-1.572, 2.724, -5.381], [0.0, 0.0, -5.381], [1.573, 2.724, -5.381], [-3.145, 3.632, -4.806], [-1.572, 0.908, -4.806], [0.0, 3.632, -4.806], [-3.145, 3.632, -2.846], [-1.573, 0.908, -2.846], [0.0, 3.632, -2.846], [-1.573, 2.724, -2.178], [0.0, 0.0, -2.178], [1.573, 2.724, -2.178], [-1.573, 2.724, -0.286], [0.0, 0.0, -0.286], [1.573, 2.724, -0.286], [-3.145, 3.632, 0.286], [-1.573, 0.908, 0.286], [0.0, 3.632, 0.286], [-3.145, 3.632, 2.252], [-1.573, 0.908, 2.252], [0.0, 3.632, 2.252], [-1.573, 2.724, 2.919], [0.0, 0.0, 2.919], [1.573, 2.724, 2.919], [-1.572, 2.726, 4.817], [0.0, 0.001, 4.817], [1.573, 2.725, 4.817], [-3.145, 3.633, 5.386], [-1.572, 0.91, 5.386], [0.0, 3.633, 5.386], [-1.572, 0.911, 7.354], [1.574, 0.911, 7.354], [0.001, 3.635, 7.354], [0.001, 0.003, 8.009], [-1.572, 2.727, 8.009], [1.574, 2.727, 8.009], [-1.572, 2.728, 9.91], [1.574, 2.728, 9.91], [0.001, 0.004, 9.91], [-1.572, 0.912, 10.478], [0.001, 3.636, 10.478], [1.574, 0.912, 10.478], [1.574, 4.548, 12.152], [0.001, 1.824, 12.152], [-1.571, 4.548, 12.152], [3.147, 3.638, 12.524], [0.001, 3.638, 12.524], [-3.144, 3.638, 12.524], [0.001, 5.455, 13.193], [-1.571, 2.731, 13.193], [1.574, 2.731, 13.193], [1.574, 0.909, 14.543], [3.146, 3.633, 14.543], [0.001, 3.633, 14.543], [1.574, 2.725, 15.154], [-1.572, 2.725, 15.154], [4.719, 2.725, 15.154], [0.001, 1.816, 15.771], [3.146, 1.816, 15.771], [1.573, 4.54, 15.771], [-1.573, 2.718, 17.062], [1.572, 2.718, 17.062], [4.718, 2.718, 17.062], [3.145, 1.81, 17.683], [1.572, 4.534, 17.683], [-0.0, 1.81, 17.683], [-0.001, 3.625, 18.293], [3.145, 3.625, 18.293], [1.572, 0.901, 18.293], [3.144, 1.803, 19.578], [1.571, 4.527, 19.578], [-0.002, 1.803, 19.578], [3.144, 3.618, 20.196], [1.571, 0.894, 20.196], [-0.002, 3.618, 20.196], [4.716, 2.71, 20.793], [-1.574, 2.71, 20.793], [1.571, 2.71, 20.793]]}}], "notes_on_the_results": {"notes": ["in cells 1 and 2 the two interfaces together hold much more N than the semiconductor's formula gives, as the search could add and remove atoms; a real contact with less N to draw on could have another barrier", "a negative interface energy may mean that the two crystals gain by reacting, or may come from where a free chemical potential was put in its range. The barrier is that of the arrangements found, and another search could give a different one", "the search could add or remove atoms at the chemical potentials given, as if from a reservoir, and the interface energy includes what that gained; had the two crystals been their only source, with pure elements left over or the alloy's proportions shifted, the same cells would give 0.21 J/m², or less if those elements reacted in turn", "the learned potential has this contact's own cell up to 6% from r²SCAN's, so its choice of cells, and the strain energy that the interface energy rests on, are less sure"]}, "run_times": ["structure search with the learned potential PET-MAD, 3 runs (102 to 233 atoms): 632 to 1,315 s each on 16 vCPUs (AMD EPYC).", "r²SCAN relaxation in our DFT code, 2 runs (102 atoms): 177 to 184 s each on 16 vCPUs (Intel Xeon).", "r²SCAN single point in our DFT code (102 atoms): 324 s on 16 vCPUs (Intel Xeon).", "r²SCAN single point in our DFT code (102 atoms): 71 s on 16 vCPUs (Intel Xeon)."]}